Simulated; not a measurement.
{"formula": "ScZrRuGa", "space_group": "P4mm", "property": "Bader charges", "method": {"name": "r²SCAN, with Bader's analysis of the density", "program": "our DFT code", "known_error": "In our tests on over 100 crystals, our DFT code's and VASP's mean charges of an element differed by 0.01 e in the median, and by about 0.3 e at most, in perchlorates, where our DFT code's match a calculation with all the electrons."}, "notes": ["A Bader charge is not an oxidation state: in a salt it's usually smaller, and in an alloy it also counts how the atoms share the space.", "Our own script averages the atoms' charges, and gives any maximum of the density on a bond between two like atoms of a non-metal or metalloid to those atoms.", "Electrons between the atoms, as in an electride, count as an atom's unless the density has a maximum there."], "values": {"mean_charges_e": {"Sc": 1.49, "Zr": 1.38, "Ru": -1.71, "Ga": -1.16}, "mean_basin_volumes_Å3": {"Sc": 10.8, "Zr": 14.5, "Ru": 23.5, "Ga": 22.4}}, "structure": {"cell": {"a": 3.274, "c": 6.637}, "sites": [["Sc", "1a", 0, 0, 0], ["Zr", "1a", 0, 0, 0.4742], ["Ru", "1b", 0.5, 0.5, 0.2364], ["Ga", "1b", 0.5, 0.5, 0.7425]], "relaxed_in": "r²SCAN", "starting_structure": "a calculated one from the Alexandria database"}, "ground_state": {"method": "r²SCAN", "program": "our DFT code", "energy_above_hull_meV_per_atom": 49, "magnetic_order": "none"}, "run_times": {"this_property": ["Our DFT code, r²SCAN single point with Bader charges (4 atoms, 2,800 k-points): 31 s on 4 vCPUs (AMD EPYC)."]}}